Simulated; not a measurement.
{"formula": "NiV2O6·4H2O", "space_group": "C2/c", "property": "surface energy and band edges", "of": {"face": "(0 0 1)", "termination": "H, with O (out of VO2H2) at 0.21 Å, O at 0.92 Å, VOH2 (out of VO2H2) at 1.11 Å and 2 O at 1.76 Å beneath it as cut"}, "method": {"name": "r²SCAN+U (U = 2.4 eV on Ni and 1 eV on V) on a slab, with HSE06 for the band edges that are marked so", "program": "dft", "known_error": "Magnets with a gap are untested, and on ten faces of other crystals ionisation energies were on average 0.8 eV too low in r²SCAN and 0.4 eV off in HSE06, and up to 1.7 and 1.1 too low. No slab in those tests had a U."}, "notes": ["The slab was started in the crystal's magnetic order, and no other was tried at the face.", "The band edges are the crystal's own, and leave out the face's states in the gap.", "The moments are sizes, for each element's outermost atoms, however deep those lie. Each is within a sphere whose radius is about 0.4 of its atom's shortest bond, so a change in that bond at the face changes the value by that alone.", "The cut isn't flat, but goes round some atoms.", "The cut breaks 3.1 Ni–O (2.05 Å) and 3.1 V–O (1.91 Å) bonds per nm², besides 9.3 H···O (1.73 to 1.95 Å) hydrogen bonds, for the two new faces together.", "With a U, the d or f electrons at a face may have several states, and no other was sought.", "The slab is bare and stoichiometric. A learned potential (PET-OMat) chose its cut and starting positions, from which r²SCAN+U relaxed it, with its middle held. A reconstruction may have been missed.", "The remaining notes are on the crystal's structure and ground state.", "In our tests on oxides of divalent Mn or Ni, the gap in r²SCAN with a U was mostly too narrow, by up to 1.8 eV.", "r²SCAN+U can choose the wrong magnetic order, or give one to a crystal that really has none."], "caution": "Some of these results are doubtful; see the notes after them.", "structure": {"cell": {"a": 13.422, "b": 9.599, "c": 6.849, "beta": 112.04}, "sites": [["Ni", "4c", 0.25, 0.25, 0], ["V", "8f", 0.1046, 0.0315, 0.1941], ["O", "8f", 0.059, 0.0477, 0.4257], ["O", "8f", 0.1153, 0.3337, 0.7884], ["O", "8f", 0.1269, 0.3954, 0.4157], ["O", "8f", 0.1563, 0.1833, 0.1704], ["O", "8f", 0.2083, 0.0714, 0.8234], ["H", "8f", 0.1018, 0.4296, 0.8197], ["H", "8f", 0.1131, 0.3376, 0.6433], ["H", "8f", 0.1345, 0.326, 0.3177], ["H", "8f", 0.199, 0.43, 0.4939]], "relaxed_in": "r²SCAN+U (U = 2.4 eV on Ni and 1 eV on V)", "starting_structure": "a calculated one from the Materials Project", "slab": {"atoms": 126, "thickness_A": 19.0, "surface_cell": {"a": 8.25, "b": 8.25, "gamma": 108.9}}}, "values": {"surface_energy_J_per_m2": 0.39, "ionisation_energy_eV": 7.51, "electron_affinity_eV": 4.69, "ionisation_energy_hse06_eV": 8.3, "electron_affinity_hse06_eV": 4.31, "gap_at_face_eV": 2.72, "filled_surface_states_above_valence_top_eV": 0.11, "tensile_surface_stress_averaged_over_directions_N_per_m": 0.2, "outer_atoms_move_out_from_slab_middle_A": {"H": -0.31}, "moment_within_spheres_of_topmost_atoms_μB": {"Ni": 1.68}, "their_moment_within_spheres_in_the_crystal_μB": {"Ni": 1.71}}, "ground_state": {"method": "r²SCAN+U", "program": "dft", "energy_above_hull_meV_per_atom": 15, "magnetic_order": "antiferromagnetic", "kind_of_order_is_decided_in_this_method": false}, "notes_on_the_results": {"notes": ["Relaxing moves H atoms by up to 1.6 Å, so the values are of a face that has rearranged, and may no longer end as it was cut.", "The surface energy isn't converged with thickness, or else the two slabs' spins or orbitals are in different states: a thinner slab gives 0.44 J/m².", "The remaining notes are on the crystal's structure and ground state.", "The magnetic order is undecided, since the lowest states are too close to rank with confidence.", "The gap depends on the order: in r²SCAN+U and on the same k-points, another state, with a net moment of 2.0 μB per formula unit, has a gap that is 0.10 eV narrower."]}, "run_times": {"this_property": ["The learned potential PET-OMat, first guess at the structure, which DFT may not use (42 atoms): 14 s on 4 vCPUs (AMD EPYC).", "The learned potential PET-OMat, screening and relaxations of candidate slabs, 5 runs: from 7.5 min (at most 96 atoms, 1 face) to 18 min (at most 200 atoms, 7 faces) on 16 vCPUs (AMD EPYC), summing to 60 min.", "r²SCAN+U relaxation in a fixed cell, 5 runs (spin-polarised, cell with vacuum): from 48 s (84 atoms, 6 k-points, 5 steps) to 3.1 min (126 atoms, 4 k-points, 10 steps) on 16 vCPUs, summing to 10 min.", "r²SCAN+U single point, 14 runs (spin-polarised): from 13 s (42 atoms, 36 k-points) to 13 min (126 atoms, 56 k-points, cell with vacuum) on 16 vCPUs, summing to 26 min.", "r²SCAN+U single point with band energies, 3 runs (spin-polarised): from 13 s (42 atoms, 3×3×3 k-mesh, bands at 1 k-point) to 4.5 min (126 atoms, 9 k-points, bands at 20 k-points, cell with vacuum) on 16 vCPUs (AMD EPYC), summing to 6.8 min.", "HSE06 single point with band energies (42 atoms, 3×3×3 k-mesh, bands at 4 k-points, spin-polarised): 97 s on 16 vCPUs (AMD EPYC).", "HSE06 single point, 2 runs (84 atoms, 4 k-points, spin-polarised, cell with vacuum): 2.3 to 2.9 min each on 16 vCPUs (AMD EPYC).", "Together these used 29 vCPU-hours.", "These runs were for 4 cuts of its faces together."]}}